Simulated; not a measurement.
{"film": "amorphous In–Ga–Zn oxide (In:Ga:Zn = 4:2:3)", "defect": "one H in an oxygen vacancy", "series": "Single H atoms in oxygen vacancies in amorphous In–Ga–Zn oxide (In:Ga:Zn = 4:2:3), from site to site", "method": "Plane-wave PAW DFT in our DFT code, at the one k-point (¼, ¼, ¼) and at the film's own fixed lattice. r²SCAN found the structures, with the middle of a smooth cutoff at 330 eV in the searches and then at 540 eV. HSE06, DD-PBE0 and HISS are single points at those structures, at 510 eV. DD-PBE0 has 1/ε∞ = 0.267 of exact exchange, by the film's calculated ε∞, and HISS is a double range-separated hybrid. An even number of electrons was relaxed without spin, and then tested for a lower magnetic state in r²SCAN, but in the hybrids only at saddles with a narrow gap. \"HSE06, relaxed\" is no single point, but has each structure converged again in HSE06. At each charge DFT relaxed starting structures about the site, and for a full shell that stayed there a learned potential proposed more. The lowest form at the site was taken, which needn't be the lowest in the cell. Where hops were searched, it then settled, step by step, into any lower minimum that it reaches with its electrons kept, either over less than 0.2 eV or, if that minimum is no hop away, by a way no higher than its lowest hop. Values are for the settled form unless they say otherwise. Only forms with the H on metal were searched, and a hydroxyl beside trapped electrons may lie lower. Further electrons count as the defect's if a metal within 4.2 Å of the H has a good share of them, so their trap may be a new bond beside it. Some starts at −1 moved metals or an O by 1 to 3 Å to make room for one, and how fast such a form arises is unknown. The learned potential followed up only the first round of those starts, and only where that gave a new or lower form. A formation energy has the Fermi level at the conduction edge, counts O from ½O₂ and H from ½H₂ at rest, and has Kumagai and Oba's correction for a charge's images. A level (q/q′) is the Fermi level at which those charges tie. Levels are counted from the same method's conduction edge in the perfect cell, with its atoms at rest, so a negative one is in the gap and a positive one in the band. That edge is at Γ, from a 2×2×2 mesh. Electrons that spread over more than a quarter of the atoms are the band's, and give no value. Atoms' shares and charges, lengths and harmonic wavenumbers are r²SCAN's. A free energy adds the ideal gas and three modes for each atom that comes or goes, and no other change in the film's vibrations or edges. To see whether the glass itself had relaxed, each full shell's form was undone, with any missing O put back in the best of up to 25 holes. A form one hop away wasn't, and may include such a gain. It's the end of one of the lowest few hops, and others may end lower. In, Ga and Zn count as bonded to O within 2.65, 2.35 and 2.5 Å, and to H within 2.45, 2.2 and 2.25. A bond to O is broken or made if it passes that by 0.15 Å on both sides. Coordinates are in Å from the O, the vacant site, the H or the middle of two H.", "film's_making": "The film is modelled by 6 cubic, periodic and stoichiometric cells of 168 atoms, with no surface and no hydrogen of their own. A learned potential cooled each from a melt, at 10 K/ps from 1,900 to 700 K, at no pressure. 2 more of this film's cells were dropped for beginning to crystallise. r²SCAN relaxed the cells to zero pressure, though a cube keeps a shear stress of about 1 GPa, and aged them: it put a vacancy (neutral, and +2) or a proton at each O, or a hydride beside each metal atom, relaxed, undid that and relaxed again, and kept any form that was over 0.04 eV lower with no O–O or metal–metal bond. A wider search can still find lower ones. A sputtered or ALD film isn't made so, and its structure may differ.", "known_errors": "At 34 sites r²SCAN's search was repeated with twice the effort and another seed. Of their 60 forms, 49 kept their energy within 0.05 eV. Seven came out lower, by up to 0.4 eV (about 30% of r²SCAN's gap), and four higher, by up to 0.75. Forms in five compositions were relaxed again in cells eight times as large, in r²SCAN at the lower cutoff and with no new search. Some bare vacancies then gave their electrons to the band, and fell by 0.4 to 1.5 eV (30% of r²SCAN's gap or more), so the small cell can hold forms that a film wouldn't. They were all three neutral ones whose filled level lay within 0.3 eV of the conduction edge, three of 13 from there to 0.7, and seven of nine at +1 within 0.6, but none of 13 deeper forms. With electrons kept at the defect, 39 levels moved by 0.05 eV (root mean square; 4% of that gap), and 81 formation energies by 0.06, but 20 others, in which more than five atoms move over 0.5 Å, by 0.18 (15%). At the same structures, 16 r²SCAN levels differed in VASP by 0.04 eV, and 40 formation energies by 0.07 (root mean squares; 3 and 5% of the gap). From each method's conduction edge, 29 levels lay on average 0.57 eV higher in r²SCAN than in the RPA with G₀W₀'s edge, and 0.40 higher in HSE06 (19 and 14% of G₀W₀'s gap). DD-PBE0's and HISS's differed from the RPA's by 2 and 5% of it (root mean squares), though their gaps are 17% wider. Those tests were made before starts that rearrange the film were added at −1. With about twice the starts, that form's energy then stayed within 0.05 eV at 11 of 16 sites, fell at two, by up to 0.7 eV (about half of r²SCAN's gap), and rose at three, by up to 0.5. In cells eight times as large, 20 forms with two electrons trapped beside one H were relaxed again too. Five of the nine whose filled level lay over r²SCAN's conduction edge or within 0.3 eV of it gave them to the band, but none of 11 deeper ones. With their electrons kept, their levels moved by 0.05 eV (root mean square; 3% of r²SCAN's gap). ", "lab_check": "We found no measured thermodynamic level or formation energy of this defect in an amorphous film, so those and their trends with composition are unchecked. In crystalline ZnO, r²SCAN makes H on an O site a shallow donor, as is observed. Five of hydrogen's harmonic wavenumbers in crystalline ZnO and In₂O₃ were 5.3% from measured ones in r²SCAN (root mean square, with the stretches' anharmonicity taken out), which just misses our bar of 5%. This defect's two were 8% low and 5% high. HSE06's gap of amorphous InGaZnO₄ is 21% under measured ones, and DD-PBE0's and HISS's are 8 to 9% over.", "cell": {"atoms": "In32 Ga16 Zn24 O96", "side_Å": 13.03, "film's_density_g/cm³": 6.04}, "site": "cell 6, site 86 (InGaZn), an O that was chosen at random, apart from its cell's others", "that_O_in_the_perfect_film": {"its_metals_(and_how_many_O_each_has)": "Ga at 1.83 Å (4 O), Zn at 2.03 Å (5 O), In at 2.18 Å (6 O)", "Bader_charge_e": -1.29, "electron's_potential_energy_over_the_mean_at_O_eV": 0.31, "atoms_within_3.5_Å_xyz": "O 0.00 0.00 0.00; Ga -1.11 -1.35 -0.53; Zn -0.69 1.45 -1.24; In 0.59 0.23 2.08; Zn 1.77 2.28 0.30; O -1.49 -0.24 2.56; O -2.81 -1.01 0.29; O -2.24 2.10 0.27; O 2.62 0.77 1.50; O -1.04 -2.93 0.46; O 0.59 2.49 1.88; O -1.46 -1.68 -2.29; O 1.69 -1.75 2.07; O 0.42 1.06 -2.99; O 0.49 3.06 -1.01; O 3.00 -1.38 -0.66; O -2.33 1.24 -2.20"}, "cell's_gap_eV": {"r²SCAN": 1.01, "HSE06": 2.14, "DD-PBE0": 3.0, "HISS": 3.04, "HSE06, relaxed": 2.21}, "calculated_static_permittivity_in_the_correction": 13.1, "charges": [{"charge": "+1", "starting_structures": "28", "hydrogen_is": "H on metal", "hydrogen": [{"nearest_O_Å": 2.924, "its_metals": "Ga at 1.56 Å (3 O)", "Bader_charge_e": -0.4}], "from_the_chosen_site_Å": 0.52, "film's_change": {"furthest_move": "Zn by 0.51 Å", "move_over_0.5_Å": "1 Zn", "bonds_broken": "1 Ga–O and 1 Zn–O", "bonds_made": "2 Zn–O"}, "atoms_within_3.5_Å_xyz": "H 0.00 0.00 0.00; Ga -1.10 -1.10 -0.18; Zn -0.78 1.99 -0.97; O -0.92 -2.64 0.85; O -2.73 -0.78 0.79; O -1.74 -1.59 -1.81; O 0.34 1.50 -2.55; In 0.89 0.65 2.81; O -1.84 2.32 0.67; O -1.20 0.15 2.89; O -2.39 1.29 -1.75; O 3.04 -1.06 -0.25; O 1.77 -1.34 2.44; Zn 1.90 2.70 0.75; O 0.61 3.40 -0.58", "H's_wavenumbers_cm⁻¹": [1846, 625, 594], "formation_energy_eV": {"r²SCAN": 2.82, "HSE06": 2.88, "DD-PBE0": 3.25, "HISS": 3.4, "HSE06, relaxed": 2.94}, "of_which_the_images'_correction_in_r²SCAN_eV": 0.1, "to_add_for_a_free_energy_eV": {"for its O, against 0.2 bar of O₂": {"100 °C": -0.39}, "for its H, against 0.05 bar of H₂": {"100 °C": 0.3}, "note": "Those two gases can't be in equilibrium together. In H₂, water sets a far lower potential for O, which wasn't calculated."}}, {"charge": "0", "starting_structures": "7, of which 6 gave electrons to the conduction band", "hydrogen_is": "H on metal", "hydrogen": [{"nearest_O_Å": 2.642, "its_metals": "Ga at 1.68 Å (2 O), Zn at 1.91 Å (4 O)", "Bader_charge_e": -0.44}], "trapped_electrons": {"of_the_highest_filled_level": "Ga with 2 O has 35% (and gains 0.69 e)"}, "from_the_chosen_site_Å": 0.54, "film's_change": {"furthest_move": "Ga by 2.15 Å", "move_over_0.5_Å": "1 Ga, 2 O and 1 Zn", "bonds_broken": "2 Ga–O and 1 Zn–O", "bonds_made": "1 Ga–O and 2 Zn–O"}, "trapped_electrons'_Kohn–Sham_level_eV": {"r²SCAN": -0.05, "HSE06": -0.57, "DD-PBE0": -1.36, "HISS": -1.14, "HSE06, relaxed": -0.57}, "formation_energy_eV": {"r²SCAN": 5.62, "HSE06": 5.54, "DD-PBE0": 5.57, "HISS": 5.88, "HSE06, relaxed": 5.52}}, {"charge": "−1", "starting_structures": "67, of which 46 gave electrons to the conduction band, 3 trapped their charge elsewhere in the film and 1 went to another place or bonding", "hydrogen_is": "H on metal", "hydrogen": [{"nearest_O_Å": 2.936, "its_metals": "Ga at 1.56 Å (3 O)", "Bader_charge_e": -0.4}], "trapped_electrons": {"of_the_highest_filled_level": "In with 4 O has 24% (and gains 0.74 e), In with 5 O has 12% (and gains 0.30 e)", "closest_of_those_metals": "In–In at 2.96 Å, against 3.78 in the perfect film"}, "from_the_chosen_site_Å": 0.3, "film's_change": {"furthest_move": "O by 1.09 Å", "move_over_0.5_Å": "3 O and 2 In", "bonds_broken": "1 In–O and 1 Ga–O", "bonds_made": "3 In–O and 2 Zn–O"}, "atoms_within_3.5_Å_xyz": "H 0.00 0.00 0.00; Ga -1.13 -1.06 -0.15; Zn -0.84 2.07 -1.22; In 0.89 0.51 2.61; O -0.95 -2.67 0.76; O -1.89 2.22 0.46; O -1.94 -1.42 -1.74; O -1.21 0.09 2.75; O -2.79 -0.83 0.79; O 0.31 1.44 -2.74; O 1.77 -1.44 2.15; Zn 1.87 2.55 0.50; O 3.01 -1.21 -0.58; O 2.72 0.99 1.63; O 0.61 3.35 -0.78", "H's_wavenumbers_cm⁻¹": [1878, 611, 591], "trapped_electrons'_Kohn–Sham_level_eV": {"r²SCAN": 0.05, "HSE06": -0.41, "DD-PBE0": -1.15, "HISS": -0.78, "HSE06, relaxed": -0.77}, "formation_energy_eV": {"r²SCAN": 4.97, "HSE06": 4.8, "DD-PBE0": 4.48, "HISS": 4.95, "HSE06, relaxed": 4.71}, "of_which_the_images'_correction_in_r²SCAN_eV": 0.07, "to_add_for_a_free_energy_eV": {"for its O, against 0.2 bar of O₂": {"100 °C": -0.39}, "for its H, against 0.05 bar of H₂": {"100 °C": 0.3}, "note": "Those two gases can't be in equilibrium together. In H₂, water sets a far lower potential for O, which wasn't calculated."}}], "level_(+1/−1)_from_the_conduction_edge_eV": {"r²SCAN": 1.07, "HSE06": 0.96, "DD-PBE0": 0.62, "HISS": 0.78, "HSE06, relaxed": 0.89}, "stable_charge_at_the_conduction_edge,_before_any_hop": {"r²SCAN": "+1", "HSE06": "+1", "DD-PBE0": "+1", "HISS": "+1", "HSE06, relaxed": "+1"}, "those_methods_agree_on_it": true, "formation_energy_of_this_site's_vacancy_with_no_H,_before_any_settling_elsewhere,_by_charge_eV": {"+2": {"r²SCAN": 3.62, "HSE06": 3.85, "DD-PBE0": 4.63, "HISS": 4.97}, "0": {"r²SCAN": 3.98, "HSE06": 3.88, "DD-PBE0": 3.93, "HISS": 4.36, "HSE06, relaxed": 3.86}}, "energy_of_filling_it_from_H₂,_for_each_H,_with_electrons_at_the_conduction_edge_eV": {"from charge 0 to +1": {"r²SCAN": -1.15, "HSE06": -1.0, "DD-PBE0": -0.68, "HISS": -0.96, "HSE06, relaxed": -0.92}, "from charge +2 to +1": {"r²SCAN": -0.8, "HSE06": -0.97, "DD-PBE0": -1.37, "HISS": -1.57}}, "notes": ["At charge 0, in r²SCAN, HSE06 and relaxed HSE06, the highest filled level lies over the conduction edge or within 0.6 eV of it, so in a larger cell the band may take its electrons.", "At charge 0, the form given is a separate and much higher structure, and not the lowest charge's form with one electron fewer, so no level is taken from it.", "At charge −1, in r²SCAN, the highest filled level lies over the conduction edge or within 0.3 eV of it, so in a larger cell the band may take its electrons."], "note_on_the_runs": "A run of rough relaxations has up to four, with the time of all and the steps of the longest.", "run_times": ["rough r²SCAN relaxations of a search, in our DFT code, 21 runs (168 atoms): 51 to 666 s each on 8 vCPUs (AMD EPYC, Intel Xeon).", "relaxations with a learned potential, and not DFT, 2 runs (168 atoms): 6 to 10 s each on one shared H100.", "rough r²SCAN relaxations of a search, in our DFT code, 29 runs (168 atoms): 140 to 1,855 s each on 4 vCPUs (AMD EPYC, Intel Xeon).", "r²SCAN relaxation and single point, in our DFT code, 4 runs (168 atoms): 169 to 475 s each on 8 vCPUs (AMD EPYC).", "single points in HSE06, DD-PBE0, HISS, with the search for lower states, in our DFT code, 2 runs (168 atoms): 43 to 53 s each on one H200.", "HSE06 relaxation and single point, in our DFT code (168 atoms): 22 s on one H200.", "r²SCAN force constants by finite differences, in our DFT code, 3 runs (168 atoms): 210 to 643 s each on 8 vCPUs (AMD EPYC, Intel Xeon).", "single points in HSE06, DD-PBE0, HISS, with the search for lower states, in our DFT code, 2 runs (168 atoms): 42 to 144 s each on one H100.", "HSE06 relaxation and single point, in our DFT code, 3 runs (168 atoms): 24 to 63 s each on one H100.", "the molecule O₂ in each method, in our DFT code (2 atoms): 291 s on 8 vCPUs (AMD EPYC).", "the molecule H₂ in each method, in our DFT code (2 atoms): 179 s on 8 vCPUs (AMD EPYC).", "single points in r²SCAN, HSE06, DD-PBE0, HISS, with the search for lower states, in our DFT code (168 atoms): 136 s on one H200.", "single points in HSE06, with the search for lower states, in our DFT code (168 atoms): 36 s on one H200."]}